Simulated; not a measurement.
{"formula": "Ba2ZnSn3", "space_group": "Pmm2", "property": "relaxed structure and formation energy", "method": {"name": "r²SCAN", "program": "dft", "known_error": "On alloys and other crystals with few anions or none in our tests, it missed measured formation enthalpies by 0.05 eV per atom and volumes by 1.5% on average. Its competing phases and elements may have used any of our builds. Put on one zero, their energies agreed within 0.13 meV per atom in nine of ten, but about one magnetic run in fifty ended in another state."}, "notes": ["A learned potential took the relaxation's first steps, and DFT finished it. No distortion of lower symmetry was looked for, except any that an order of spins or orbitals brings, so the crystal may be unstable against one.", "The values with spin–orbit coupling rest on a further run, with no atom moved. All the others leave it out.", "The hull is built from a list of measured and predicted phases of these elements, in the same method. Most of those were relaxed by a learned potential and then loosely by DFT, which in a few left the potential's cell as it was.", "The states at the Fermi level are averaged over about 0.1 eV.", "A label such as Ba1 counts that element's sites, in the structure's order.", "The formation energy is relative to bcc Ba, hcp Zn and grey Sn.", "r²SCAN puts grey tin, the reference for Sn, about 0.1 eV per atom too far below white tin, the metal (against the real difference in Mehl et al., arXiv:2010.07168). So a metal's formation energy can be about 0.1 eV too high for each Sn atom, as our fit to measured intermetallics also finds, with a wide scatter. That changes its energy above the hull only where elemental Sn is a competing phase."], "values": {"formation_energy_eV_per_atom": -0.63, "energy_above_hull_meV_per_atom": 41, "cohesive_energy_eV_per_atom": 3.18, "band_gap_eV": 0.0, "states_at_fermi_level_per_eV_per_atom": 0.43, "unenhanced_sommerfeld_coefficient_mJ_per_K2_per_mol_of_atoms": 1.02, "density_g_per_cm3": 5.74, "volume_Å3_per_atom": 33.55, "magnetic_order": "none", "formation_energy_with_spin_orbit_eV_per_atom": -0.632, "band_gap_with_spin_orbit_eV": 0.0, "states_at_fermi_level_with_spin_orbit_per_eV_per_atom": 0.43, "dimensions_of_bonding": 3, "is_polar": true, "nearest_neighbours_Å": {"Zn–Sn": 2.62, "Sn–Sn": 2.87, "Ba–Sn": 3.67}, "neighbours": {"Ba1": "10 Sn (4 at 3.73, 2 at 3.85 and 4 at 3.86 Å) and 2 Zn at 3.74 Å", "Ba2": "8 Sn (2 at 3.67, 4 at 3.68 and 2 at 3.74 Å) and 4 Zn at 3.83 Å", "Zn": "3 Sn (2 at 2.62 and 1 at 2.63 Å) and 6 Ba (2 at 3.74 and 4 at 3.83 Å)", "Sn1": "1 Zn at 2.63 Å, 2 Sn at 2.87 Å and 6 Ba (4 at 3.68 and 2 at 3.85 Å)", "Sn2": "3 Sn at 2.87 Å and 6 Ba (4 at 3.73 and 2 at 3.74 Å)", "Sn3": "2 Zn at 2.62 Å, 1 Sn at 2.87 Å and 6 Ba (2 at 3.67 and 4 at 3.86 Å)"}, "lowest_mixture_of_other_formulas": [{"formula": "Ba3Zn2Sn4", "space_group": "C2/m", "share_of_atoms": 0.75, "formation_energy_eV_per_atom": -0.663, "structure_is_from": "OQMD"}, {"formula": "BaSn2", "space_group": "P-3m1", "share_of_atoms": 0.25, "formation_energy_eV_per_atom": -0.696, "structure_is_from": "the Materials Project"}], "energy_above_that_mixture_meV_per_atom": 41}, "structure": {"cell": {"a": 4.759, "b": 5.162, "c": 8.193}, "sites": [["Ba", "1a", 0, 0, 0], ["Ba", "1c", 0.5, 0, 0.4844], ["Zn", "1b", 0, 0.5, 0.6703], ["Sn", "1b", 0, 0.5, 0.3488], ["Sn", "1d", 0.5, 0.5, 0.1539], ["Sn", "1d", 0.5, 0.5, 0.8034]], "relaxed_in": "r²SCAN", "before_relaxation": {"source": "a calculated one from the Alexandria database", "space_group": "Pmm2", "cell": {"a": 4.806, "b": 5.119, "c": 8.296}, "sites": [["Ba", "1a", 0, 0, 0], ["Ba", "1c", 0.5, 0, 0.4846], ["Zn", "1b", 0, 0.5, 0.6705], ["Sn", "1b", 0, 0.5, 0.3487], ["Sn", "1d", 0.5, 0.5, 0.1538], ["Sn", "1d", 0.5, 0.5, 0.8044]]}}, "notes_on_the_results": {"notes": ["Another structure of this formula, one from Alexandria in space group Fmmm, lies 14 meV per atom below the crystal. That structure has a formation energy of −0.644 eV per atom and 33.6 Å³ per atom, and is listed with 12 atoms in its primitive cell. On its own mesh of k-points, that structure's gap is zero in r²SCAN.", "No lower state came from starting with parallel or opposed spins."]}, "run_times": {"relaxation_and_ground_state": ["The learned potential PET-MAD, first guess at the structure, which DFT may not use (6 atoms): 11 s on 4 vCPUs (AMD EPYC).", "r²SCAN single point, 8 runs (6 atoms): from 8 s (200 k-points, light settings) to 40 s (150 k-points, spin-polarised, light settings) on 4 vCPUs, summing to 2.7 min.", "r²SCAN single point, 4 runs (12 atoms, spin-polarised, light settings): from 10 s (96 k-points) to 12 s (100 k-points) on 16 vCPUs, summing to 45 s.", "r²SCAN relaxation (6 atoms, 192 k-points, 5 steps): 48 s on 4 vCPUs (Intel Xeon).", "r²SCAN single point with band energies (6 atoms, 224 k-points, bands at 212 k-points): 18 s on 16 vCPUs (Intel Xeon).", "r²SCAN single point with density of states (6 atoms, 108 k-points, 864-point k-mesh for the density of states): 46 s on 4 vCPUs (Intel Xeon).", "r²SCAN+SOC single point with density of states (6 atoms, 108 k-points, 864-point k-mesh for the density of states): 44 s on 16 vCPUs (Intel Xeon).", "Together these used 46 vCPU-minutes."]}}